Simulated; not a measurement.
{"formula": "Fe2NiPt3", "space_group": "P4/mmm", "property": "relaxed structure and formation energy", "method": {"name": "r²SCAN", "program": "our DFT code", "known_error": "On magnetic metals in our tests, it missed measured formation enthalpies by 0.08 eV per atom and volumes by 2% on average. Its competing phases and elements may have used any of our builds. Put on one zero, their energies agreed within 0.13 meV per atom in nine of ten, but about one magnetic run in fifty ended in another state."}, "notes": ["A learned potential took the relaxation's first steps, and DFT finished it. No distortion of lower symmetry was looked for, except any that an order of spins or orbitals brings, so the crystal may be unstable against one.", "The values with spin–orbit coupling rest on a further run, with no atom moved and the spins started along c. All the others leave it out. In our tests on six compounds, our DFT code and VASP differed by 0.01 eV per atom on average in the coupling's effect on the formation energy.", "The hull is built from a list of measured and predicted phases of these elements, in the same method. Most of those were relaxed by a learned potential and then loosely by DFT, which in a few left the potential's cell as it was.", "In our tests the cohesive energies of 22 transition metals missed by 0.4 eV per atom on average, and a compound carries its elements' errors in proportion.", "The states at the Fermi level are averaged over about 0.1 eV.", "A label such as Pt1 counts that element's sites, in the structure's order.", "The formation energy is relative to ferromagnetic bcc Fe, ferromagnetic fcc Ni and fcc Pt.", "r²SCAN puts the magnetic metals Cr, Fe and Co too low in energy beside many of their compounds, so one that has been made can seem unstable, most of all where that element is among its competing phases. In our tests, the formation energies of CoSb, Co₂P, Zr₂Co, HfCo₂, FeGe, FeSi and Cr₃Si lay about 0.1 to 0.2 eV per atom above measured ones, but those of Pt's alloys with Cr or Fe (CrPt₃, FePt, FePt₃ and Fe₃Pt) lay about as far below.", "r²SCAN can give a metal moments that are too large, or that the real one lacks, and can choose the wrong order."], "values": {"formation_energy_eV_per_atom": -0.266, "energy_above_hull_meV_per_atom": 51, "cohesive_energy_eV_per_atom": 5.44, "band_gap_eV": 0.0, "states_at_fermi_level_per_eV_per_atom": 0.93, "unenhanced_sommerfeld_coefficient_mJ_per_K2_per_mol_of_atoms": 2.19, "density_g_per_cm3": 15.32, "volume_Å3_per_atom": 13.65, "magnetic_order": "ferromagnetic", "kind_of_order_is_decided_in_this_method": true, "net_moment_μB_per_formula_unit": 8.35, "formation_energy_with_spin_orbit_eV_per_atom": -0.254, "band_gap_with_spin_orbit_eV": 0.0, "states_at_fermi_level_with_spin_orbit_per_eV_per_atom": 0.93, "dimensions_of_bonding": 3, "is_polar": false, "nearest_neighbours_Å": {"Ni–Pt": 2.64, "Fe–Pt": 2.68}, "neighbours": {"Fe": "8 Pt at 2.68 Å and 4 Fe at 2.72 Å [cuboctahedron]", "Ni": "8 Pt at 2.64 Å and 4 Ni at 2.72 Å [cuboctahedron]", "Pt1": "8 Fe at 2.68 Å and 4 Pt at 2.72 Å [cuboctahedron]", "Pt2": "4 Ni at 2.64 Å, 4 Fe at 2.68 Å and 4 Pt at 2.72 Å [cuboctahedron]"}, "shortest_distances_of_other_pairs_Å": {"Fe–Ni": 3.67}, "lowest_mixture_of_other_formulas": [{"formula": "FeNiPt2", "space_group": "P4/mmm", "share_of_atoms": 0.667, "formation_energy_eV_per_atom": -0.305, "structure_is_from": "the Materials Project"}, {"formula": "FePt", "space_group": "P4/mmm", "share_of_atoms": 0.333, "formation_energy_eV_per_atom": -0.341, "structure_is_from": "the Materials Project"}], "energy_above_that_mixture_meV_per_atom": 51}, "structure": {"cell": {"a": 2.718, "c": 11.081}, "sites": [["Fe", "2g", 0, 0, 0.331], ["Ni", "1a", 0, 0, 0], ["Pt", "1d", 0.5, 0.5, 0.5], ["Pt", "2h", 0.5, 0.5, 0.1631]], "relaxed_in": "r²SCAN", "before_relaxation": {"source": "a calculated one from the Alexandria database", "space_group": "P4/mmm", "cell": {"a": 2.717, "c": 11.251}, "sites": [["Fe", "2g", 0, 0, 0.3315], ["Ni", "1a", 0, 0, 0], ["Pt", "1d", 0.5, 0.5, 0.5], ["Pt", "2h", 0.5, 0.5, 0.1653]]}}, "notes_on_the_results": {"notes": ["Another structure of this formula, one from Alexandria in space group Cmmm, lies 43 meV per atom below the crystal. That structure has a formation energy of −0.309 eV per atom and 13.7 Å³ per atom, and is listed with 6 atoms in its primitive cell. On its own mesh of k-points, that structure's gap is zero in r²SCAN."]}, "run_times": {"relaxation_and_ground_state": ["The learned potential PET-OMat, first guess at the structure, which DFT may not use (6 atoms): 11 s on 4 vCPUs (AMD EPYC).", "Our DFT code, r²SCAN single point, 16 runs: from 9 s (6 atoms, 100 k-points, spin-polarised) to 40 s (12 atoms, 288 k-points, spin-polarised, light settings) on 4 vCPUs (AMD EPYC), summing to 4.9 min.", "Our DFT code, r²SCAN single point, 7 runs (spin-polarised): from 10 s (12 atoms, 288 k-points, light settings) to 71 s (24 atoms, 256 k-points, light settings) on 16 vCPUs (AMD EPYC), summing to 3.1 min.", "Our DFT code, r²SCAN relaxation, 3 runs (spin-polarised, 5 steps): from 11 s (6 atoms, 484 k-points) to 20 s (12 atoms, 242 k-points) on 16 vCPUs (AMD EPYC), summing to 49 s.", "Our DFT code, r²SCAN single point with band energies (6 atoms, 1,296 k-points, bands at 241 k-points, spin-polarised): 13 s on 16 vCPUs (AMD EPYC).", "Our DFT code, r²SCAN single point with density of states (6 atoms, 363 k-points, 2,904-point k-mesh for the density of states, spin-polarised): 19 s on 16 vCPUs (AMD EPYC).", "Our DFT code, r²SCAN+SOC single point with density of states (6 atoms, 363 k-points, 2,904-point k-mesh for the density of states): 22 s on 16 vCPUs (AMD EPYC).", "Together these used 97 vCPU-minutes."]}}